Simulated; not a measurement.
{"material": "amorphous SiO₂/largely crystalline HfO₂ with an oxide layer of 75% Sc and 25% Ti", "family": "dipole layers between amorphous silica and largely crystalline hafnia", "design": {"dopant": "Ti", "codopant": "Sc", "share": 75}, "added_cations_1e14_per_cm2": {"Sc": 5.44, "Ti": 1.81}, "method": "Learned potentials made this structure. NEP89 quenched the two films, and PET-MAD relaxed them, and then, with every mass set to 25 u, melted the middle of the stack at 5000 K, held it at 3200 K for 4.5 ps, cooled it to 1400 K in 9 ps and then to 100 K, and relaxed it. r²SCAN at 500 eV (PAW, Γ point, dipole correction) then relaxed it for up to 12 steps, towards 0.12 eV/Å. Atoms tagged 0 stayed where the potentials put them, and those tagged 2 moved as one body. The undoped stacks' and crystalline oxides' values were calculated beforehand in the DFT code, with the same PAW files. A threshold shift is the vacuum step of a blank, which is the same stack with a layer of HfO₂, less this stack's.", "check_against_measurements": "This method missed its check: for six elements, differences between mean shifts were 0.32 V off, where 0.25 was allowed and predicting no change gives 0.44. That supports a large change's direction, and not its size. The other quantities are unchecked. Measured with Sc alone, in other stacks: −0.05 V for a whole film of its oxide, with fixed charge taken out (Adachi et al., ECS Transactions 11(4), 157, 2007). Measured with Ti alone, in other stacks: about +0.25 V for 1 nm of its oxide (Maeng et al., Applied Physics Letters 96, 082905, 2010).", "limits": "There is no silicon channel, gate metal or fixed charge, and the layer was put at the interface by hand. The potentials have no explicit long-range electrostatics. PET-MAD's energies favour large dipoles more than r²SCAN's do, so it probably exaggerates differences between layers. The slab's free faces can set its gap. The melt's height is fixed by an assumed volume for each oxide, which the added thickness mostly repeats.", "note": "This is one small glass. Its step scatters from glass to glass by 0.6 to 1.2 V, depending on the layer, so only the mean of many is a prediction. A state's shares are as the DFT code divides it among the atoms, and another division would give other shares.", "zero_of_the_shifts": "The blank only adds HfO₂ to HfO₂, which should shift nothing, yet its vacuum step lies 0.26 ± 0.05 V from that of the stack with no layer, for an unknown cause. So the zero of these shifts is unsure by about that much, and those from the blank were mostly more negative than the measured ones. This layer's mean shift is negative from the blank and positive from the stack with no layer, so the calculation doesn't show which way it moves a threshold.", "threshold_shift_of_all_cells_V": {"mean": -0.134, "standard_error": 0.06, "cells": 128, "mean_from_the_stack_with_no_layer": 0.131}, "r2SCAN": {"vacuum_step_hafnia_less_silica_eV": -1.671, "slab_gap_eV": 3.204, "highest_filled_state_shares": {"Si": 0.0, "O": 0.94, "Hf": 0.06, "Ti": 0.0, "Sc": 0.0}, "lowest_empty_state_shares": {"Si": 0.0, "O": 0.22, "Hf": 0.05, "Ti": 0.68, "Sc": 0.04}, "threshold_shift_V": -0.73, "largest_force_left_eV_per_angstrom": 0.103, "dopants": {"Sc": {"effective_coordination_number": 4.73, "oxygen_bond_angstrom": 2.066, "share_of_its_oxygens_on_Si": 0.32, "share_of_its_oxygens_on_Hf": 0.59}, "Ti": {"effective_coordination_number": 4.3, "oxygen_bond_angstrom": 1.855, "share_of_its_oxygens_on_Si": 0.33, "share_of_its_oxygens_on_Hf": 0.56}}, "Si_O_Si_bridges": 43, "oxygens_on_one_Si": 10, "O_O_bonds": 0}, "structure_from_the_learned_potentials": {"cell_angstrom": [10.5, 10.5, 29.0], "elements": "Si O O O O O Si Si Si O O Si O O O O Si O Si O O Si Si O O O Si O O Si O O Si Si O Si O Si O O Si Si Si O O O O O Si O O O O O O O O O Si O O O Si O Si O Si O O O Si O Hf Hf Hf O O O O O O O O O O O O Hf Hf Hf O O Hf Hf Hf O Hf Hf O Hf Hf O O O O O Hf O O O Hf Hf O Hf O O O Hf O Hf O O O O O O O O Hf O O O O O O Hf Hf Hf O Hf O O O O O O O Ti O O Sc O Ti O O O O Sc Sc O Sc O O Sc Sc", "tags": "111000101110100101011000000101000111100011001001010100101011011010010101222211222112211111121122212121211122111121112212211112222212212122211122111111111111111111111", "positions_angstrom": [[7.517, 5.216, 11.118], [8.846, 5.159, 10.112], [4.158, 10.157, 9.93], [1.648, 9.165, 5.814], [3.771, 7.743, 5.436], [7.476, 1.032, 6.077], [0.713, 3.32, 12.892], [8.667, 5.42, 8.49], [0.364, 8.02, 11.275], [10.021, 2.422, 12.32], [6.645, 3.964, 10.571], [5.131, 8.196, 6.223], [8.347, 0.424, 12.311], [7.151, 5.95, 8.37], [3.136, 3.356, 7.379], [7.031, 6.749, 10.828], [9.757, 3.975, 6.467], [7.408, 5.106, 12.741], [4.71, 3.02, 7.351], [7.478, 8.457, 12.637], [1.819, 4.343, 9.59], [0.182, 9.459, 6.43], [2.316, 7.725, 6.132], [6.136, 0.165, 8.099], [9.752, 8.157, 6.092], [8.655, 4.036, 7.656], [6.038, 0.501, 6.539], [1.569, 9.078, 10.786], [9.465, 2.635, 5.662], [1.562, 5.321, 10.876], [4.958, 1.707, 6.413], [1.26, 6.576, 5.713], [10.224, 6.617, 6.277], [3.221, 9.085, 10.789], [2.186, 2.673, 12.681], [5.622, 2.746, 10.406], [6.502, 7.527, 16.051], [5.891, 5.716, 7.381], [1.317, 1.88, 8.681], [0.708, 3.971, 7.185], [5.779, 10.407, 9.661], [3.758, 2.981, 12.941], [0.189, 0.71, 8.839], [9.818, 6.382, 7.849], [2.76, 4.635, 16.629], [0.458, 9.828, 8.006], [9.933, 0.17, 5.714], [6.161, 1.223, 10.57], [9.016, 1.282, 6.43], [0.605, 4.7, 12.056], [6.062, 6.858, 6.207], [10.241, 0.608, 10.383], [9.345, 1.273, 8.051], [4.539, 5.926, 8.273], [3.644, 7.663, 10.098], [2.402, 7.455, 7.742], [9.315, 8.34, 10.749], [9.585, 5.311, 5.539], [9.9, 0.839, 11.96], [2.946, 5.654, 11.68], [4.741, 8.423, 7.794], [3.703, 9.251, 12.306], [7.7, 9.89, 13.396], [5.104, 2.772, 8.895], [7.692, 8.207, 11.041], [5.697, 9.625, 5.716], [1.774, 3.389, 8.25], [0.811, 6.675, 10.466], [5.662, 4.224, 6.781], [4.445, 2.973, 11.498], [3.788, 7.325, 8.549], [6.776, 9.233, 10.182], [4.511, 4.454, 23.124], [8.011, 9.706, 23.143], [6.26, 1.789, 22.028], [8.011, 0.674, 21.75], [8.011, 10.03, 17.209], [8.836, 9.667, 14.531], [6.262, 8.412, 23.512], [4.512, 3.201, 21.54], [8.014, 8.456, 21.557], [8.042, 1.968, 17.8], [2.968, 9.629, 15.105], [6.258, 5.601, 23.557], [6.257, 0.355, 23.564], [9.752, 1.859, 19.822], [6.266, 2.335, 19.793], [2.948, 6.081, 18.32], [2.623, 0.287, 16.735], [9.735, 5.941, 18.242], [6.521, 7.196, 19.65], [4.511, 0.673, 21.742], [6.655, 5.974, 14.424], [1.024, 3.031, 19.5], [4.51, 9.708, 23.139], [1.01, 0.675, 21.743], [1.01, 4.455, 23.13], [8.155, 3.224, 19.393], [4.513, 8.453, 21.556], [4.371, 3.199, 19.399], [8.009, 4.454, 23.128], [2.767, 1.95, 19.861], [2.76, 0.358, 23.56], [7.765, 4.874, 18.316], [6.589, 10.081, 19.442], [2.71, 7.27, 19.926], [2.762, 7.044, 22.037], [9.757, 3.162, 23.503], [9.847, 9.7, 19.088], [2.058, 9.882, 18.406], [6.295, 6.257, 17.852], [1.082, 8.48, 19.427], [9.764, 8.414, 23.513], [7.976, 8.648, 19.44], [4.856, 2.321, 17.606], [9.973, 4.412, 19.504], [8.011, 5.929, 21.744], [9.76, 1.792, 22.032], [2.488, 4.391, 19.326], [9.762, 7.045, 22.038], [2.762, 5.602, 23.558], [4.864, 5.019, 18.686], [4.335, 7.174, 17.363], [9.762, 7.273, 19.924], [4.886, 7.052, 14.059], [2.762, 3.162, 23.495], [1.006, 3.202, 21.546], [9.762, 0.357, 23.564], [2.761, 1.791, 22.026], [8.01, 3.202, 21.543], [0.568, 3.766, 14.453], [9.76, 5.602, 23.558], [1.012, 5.927, 21.744], [1.072, 6.94, 18.064], [1.011, 8.452, 21.556], [9.707, 0.672, 17.745], [1.011, 9.709, 23.139], [6.261, 7.044, 22.036], [6.259, 3.16, 23.497], [6.327, 0.697, 17.91], [0.023, 5.006, 16.615], [8.309, 7.351, 17.805], [4.512, 5.927, 21.739], [2.761, 8.414, 23.51], [4.402, 1.913, 13.966], [0.317, 7.797, 12.906], [4.794, 10.205, 16.894], [1.228, 3.632, 16.21], [2.589, 2.18, 16.01], [10.452, 7.885, 15.673], [8.477, 8.268, 15.956], [0.524, 2.469, 17.595], [3.415, 6.099, 13.401], [5.937, 4.84, 15.899], [0.451, 0.096, 12.906], [2.096, 6.387, 14.436], [6.246, 10.176, 14.067], [4.706, 8.37, 15.894], [4.32, 3.463, 15.929], [0.532, 0.126, 16.27], [0.482, 9.43, 14.453], [8.507, 6.445, 14.878], [3.989, 4.335, 13.861], [4.335, 10.44, 13.69], [0.025, 6.308, 14.538]]}, "structure_after_r2SCAN": {"cell_angstrom": [10.5, 10.5, 29.0], "elements": "Si O O O O O Si Si Si O O Si O O O O Si O Si O O Si Si O O O Si O O Si O O Si Si O Si O Si O O Si Si Si O O O O O Si O O O O O O O O O Si O O O Si O Si O Si O O O Si O Hf Hf Hf O O O O O O O O O O O O Hf Hf Hf O O Hf Hf Hf O Hf Hf O Hf Hf O O O O O Hf O O O Hf Hf O Hf O O O Hf O Hf O O O O O O O O Hf O O O O O O Hf Hf Hf O Hf O O O O O O O Ti O O Sc O Ti O O O O Sc Sc O Sc O O Sc Sc", "tags": "111000101110100101011000000101000111100011001001010100101011011010010101222211222112211111121122212121211122111121112212211112222212212122211122111111111111111111111", "positions_angstrom": [[7.676, 5.166, 11.058], [8.999, 5.171, 10.075], [4.34, 10.147, 10.045], [1.648, 9.165, 5.814], [3.771, 7.743, 5.436], [7.476, 1.032, 6.077], [0.997, 3.227, 12.796], [8.667, 5.42, 8.49], [0.555, 7.988, 11.219], [10.263, 2.399, 12.219], [6.839, 3.953, 10.392], [5.131, 8.196, 6.223], [8.547, 0.427, 12.426], [7.151, 5.95, 8.37], [3.136, 3.356, 7.379], [7.19, 6.718, 10.865], [9.757, 3.975, 6.467], [7.616, 4.915, 12.646], [4.71, 3.02, 7.351], [7.737, 8.425, 12.626], [1.895, 4.298, 9.598], [0.182, 9.459, 6.43], [2.316, 7.725, 6.132], [6.136, 0.165, 8.099], [9.752, 8.157, 6.092], [8.655, 4.036, 7.656], [6.038, 0.501, 6.539], [1.721, 9.094, 10.758], [9.465, 2.635, 5.662], [1.769, 5.301, 10.868], [4.958, 1.707, 6.413], [1.26, 6.576, 5.713], [10.224, 6.617, 6.277], [3.366, 9.052, 10.815], [2.453, 2.572, 12.513], [5.816, 2.733, 10.312], [6.975, 7.281, 15.952], [5.891, 5.716, 7.381], [1.317, 1.88, 8.681], [0.708, 3.971, 7.185], [5.939, 10.384, 9.672], [4.009, 2.884, 12.846], [0.189, 0.71, 8.839], [9.818, 6.382, 7.849], [3.226, 4.389, 16.462], [0.458, 9.828, 8.006], [9.933, 0.17, 5.714], [6.39, 1.228, 10.498], [9.016, 1.282, 6.43], [0.858, 4.697, 12.107], [6.062, 6.858, 6.207], [10.281, 0.531, 10.38], [9.345, 1.273, 8.051], [4.539, 5.926, 8.273], [3.742, 7.645, 10.099], [2.402, 7.455, 7.742], [9.499, 8.285, 10.716], [9.585, 5.311, 5.539], [10.079, 0.802, 11.968], [3.2, 5.575, 11.598], [4.741, 8.423, 7.794], [3.848, 9.076, 12.339], [7.989, 9.802, 13.461], [5.104, 2.772, 8.895], [7.882, 8.173, 11.027], [5.697, 9.625, 5.716], [1.774, 3.389, 8.25], [1.026, 6.646, 10.428], [5.662, 4.224, 6.781], [4.711, 2.992, 11.439], [3.788, 7.325, 8.549], [6.956, 9.21, 10.175], [5.086, 4.091, 22.95], [8.586, 9.343, 22.968], [6.836, 1.426, 21.853], [8.586, 0.311, 21.575], [8.502, 9.658, 17.261], [9.161, 9.528, 14.542], [6.838, 8.049, 23.337], [5.087, 2.838, 21.365], [8.59, 8.093, 21.382], [8.591, 1.641, 17.654], [3.497, 9.451, 15.075], [6.834, 5.238, 23.382], [6.833, -0.008, 23.389], [10.319, 1.509, 19.654], [6.812, 1.977, 19.599], [3.46, 5.78, 18.138], [3.136, 0.07, 16.699], [10.233, 5.626, 18.127], [7.058, 6.88, 19.522], [5.086, 0.31, 21.568], [7.041, 5.783, 14.364], [1.591, 2.719, 19.34], [5.086, 9.345, 22.965], [1.586, 0.312, 21.568], [1.586, 4.092, 22.955], [8.712, 2.904, 19.223], [5.088, 8.09, 21.381], [4.905, 2.909, 19.239], [8.585, 4.091, 22.953], [3.328, 1.622, 19.67], [3.336, -0.005, 23.386], [8.271, 4.552, 18.189], [7.086, 9.77, 19.412], [3.252, 6.934, 19.757], [3.338, 6.681, 21.862], [10.333, 2.799, 23.328], [10.382, 9.362, 19.014], [2.524, 9.604, 18.306], [6.793, 5.964, 17.738], [1.612, 8.136, 19.279], [10.339, 8.051, 23.338], [8.502, 8.364, 19.274], [5.35, 2.072, 17.442], [10.508, 4.071, 19.352], [8.587, 5.566, 21.57], [10.335, 1.429, 21.857], [3.031, 4.073, 19.155], [10.338, 6.682, 21.863], [3.338, 5.24, 23.383], [5.383, 4.735, 18.557], [4.845, 6.898, 17.235], [10.315, 6.931, 19.768], [5.303, 6.891, 13.991], [3.337, 2.799, 23.32], [1.582, 2.839, 21.371], [10.337, -0.006, 23.39], [3.336, 1.428, 21.851], [8.586, 2.839, 21.368], [0.935, 3.554, 14.374], [10.336, 5.239, 23.383], [1.588, 5.564, 21.569], [1.591, 6.637, 17.891], [1.586, 8.089, 21.381], [10.239, 0.351, 17.686], [1.586, 9.346, 22.964], [6.837, 6.682, 21.861], [6.835, 2.797, 23.322], [6.834, 0.405, 17.894], [0.498, 4.741, 16.498], [8.812, 7.019, 17.668], [5.088, 5.564, 21.564], [3.336, 8.052, 23.335], [4.697, 1.774, 13.801], [0.58, 7.73, 12.835], [5.262, 9.943, 16.935], [1.69, 3.37, 16.08], [3.053, 1.934, 15.883], [10.871, 7.689, 15.544], [8.923, 7.997, 15.866], [1.033, 2.186, 17.457], [3.802, 6.005, 13.291], [6.378, 4.585, 15.788], [0.663, 0.069, 12.882], [2.502, 6.316, 14.33], [6.539, 10.027, 14.17], [5.197, 8.182, 15.815], [4.77, 3.209, 15.77], [1.028, -0.129, 16.184], [0.806, 9.298, 14.361], [8.94, 6.215, 14.698], [4.248, 4.206, 13.789], [4.658, 10.291, 13.615], [0.44, 6.118, 14.389]]}, "run_times": ["melt and quench of 2 cells with the learned potential PET-MAD, 64 runs (165 atoms): 2,443 to 5,454 s each on 4 vCPUs (AMD EPYC, Intel Xeon).", "r²SCAN relaxation, 128 runs (165 atoms): 82 to 1,142 s each on 16 vCPUs (AMD EPYC, Intel Xeon).", "HSE06 single point, 4 runs (165 atoms): 401 to 666 s each on 16 vCPUs (AMD EPYC)."]}